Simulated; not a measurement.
{"formula": "Li4ZrF8", "space_group": "Pnma", "property": "Bader charges", "method": {"name": "r²SCAN, with Bader's analysis of the density", "program": "our DFT code", "known_error": "In our tests on over 100 crystals, our DFT code's and VASP's mean charges of an element differed by 0.01 e in the median, and by about 0.3 e at most, in perchlorates, where our DFT code's match a calculation with all the electrons."}, "notes": ["Sites are numbered by element in the order of the structure's list, and are given only where an element's atoms differ by 0.05 e or more.", "A Bader charge is not an oxidation state: in a salt it's usually smaller, and in an alloy it also counts how the atoms share the space.", "Our own script averages the atoms' charges, and gives any maximum of the density on a bond between two like atoms of a non-metal or metalloid to those atoms.", "The remaining notes are on the crystal's structure and ground state.", "The gap of a halide in r²SCAN is typically 25 to 35% too narrow, by our tests."], "structure": {"cell": {"a": 9.507, "b": 9.574, "c": 5.63}, "sites": [["Li", "8d", 0.1031, 0.0805, 0.1293], ["Li", "8d", 0.13, 0.058, 0.619], ["Zr", "4c", 0.3647, 0.25, 0.8712], ["F", "4c", 0.2101, 0.25, 0.1224], ["F", "4c", 0.2106, 0.25, 0.6209], ["F", "8d", 0.0203, 0.616, 0.1451], ["F", "8d", 0.0224, 0.6204, 0.6041], ["F", "8d", 0.2361, 0.5359, 0.3738]], "relaxed_in": "r²SCAN", "starting_structure": "a measured one from the Crystallography Open Database"}, "values": {"mean_charges_e": {"Li": 0.92, "Zr": 2.89, "F": -0.82}, "charges_of_unlike_sites_e": {"F1": -0.79, "F2": -0.79, "F3": -0.82, "F4": -0.82, "F5": -0.85}, "mean_basin_volumes_Å3": {"Li": 2.8, "Zr": 9.2, "F": 13.4}}, "ground_state": {"method": "r²SCAN", "program": "our DFT code", "energy_above_hull_meV_per_atom": 0, "magnetic_order": "none"}, "run_times": {"this_property": ["Our DFT code, r²SCAN single point with Bader charges (52 atoms, 72 k-points): 20 s on 16 vCPUs (AMD EPYC)."]}}